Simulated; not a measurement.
{"property": "core-level binding energies and their shifts (XPS)", "surface": "bare NiAl(110)", "species": "N (nitrogen atom), adsorbed whole. It is bonded to 3 Al and 2 Ni of the surface. Within the slab 1 Ni–Ni bond opened.", "structure_from": "r²SCAN+rVV10 in our DFT code relaxed it, after a search with a learned potential. It's the lowest structure found in which the adsorbate stays whole, and its reactions, which may lead lower, weren't searched for. In that functional it lies at -5.32 eV from the clean slab and the free adsorbate.", "series": ["Core levels after adsorption of single atoms on bare NiAl(110), changing the element", "Core levels after adsorption of NHx on bare NiAl(110), changing the number of H", "Core levels after adsorption of N on bare silicides and aluminides, changing the compound"], "slab": "The slab was cut from the bulk crystal, with 4 atomic layers. The lowest 2 are held at the bulk's places. Here its cell has 32 Ni, 32 Al and N in all, on 0.92 nm², which makes 1.08 of the added species per nm².", "definition": "A binding energy is the energy that takes one electron out of that atom's core shell, with the other electrons relaxed and the nuclei held, as in the main line of an X-ray photoelectron spectrum (XPS). It counts from the Fermi level. For a shift from a gas, the clean face's work function is added. A shift is this line less the other, so that a positive one is a higher binding energy. Its initial-state part is the change in the depth of the shell's Kohn–Sham level without a hole, and its final-state part is the rest, which is negative where the hole is better screened. Satellites, multiplets and vibrations are left out.", "method": "Plane-wave PAW DFT in VASP 6.6.1, in r²SCAN, RPBE and PBEsol, all on that one structure, with a cutoff of 450 eV, real-space projectors, Gaussian smearing of 0.15 eV, a Γ-centred 3×3 mesh, and the Coulomb kernel cut off across the vacuum. The PAW files are Ni, Al_GW and N_GW. Each energy is the difference of two self-consistent total energies, with and without the hole (ΔSCF). The hole is spherical and has no spin, and the rest of the core is frozen. The runs have no spin. The electron goes to the Fermi level. Our own classical correction, for a charge and its mirror image with the calculated dipole, takes out the repulsion of the hole's periodic images. Charges are Bader's, from critic2, and count the hole's own. They're only a rough guide to a shift, since a hole makes its atom's basin swell, and the border between two atoms of one element moves easily. So a species' gain of Bader electrons overstates what the hole draws from the slab, most of all where its atom is bonded to the surface. A bond here is a distance within about 0.4 Å of the sum of two covalent radii.", "scale": "The calculation gives only differences, so each functional is made to match one measured line of each element, which no shift depends on: N 1s at 405.52 eV in NH3 gas (as given by Jana and Herbert, 2023); Al 2p3/2 at 72.7 eV from the Fermi level in aluminium (as given by Preobrajenski et al., 2021); Ni 2p3/2 at 852.8 eV from the Fermi level in NiAl (as given by Hsu et al., 1988).", "known_errors": "Our lab check was on faces of metals, clean and with atoms or small molecules. r²SCAN missed 19 measured shifts of the substrate's own top atoms by 0.07 eV on average, or 20% of their mean size (RPBE by 0.06 eV and PBEsol by 0.06 eV), and by 0.1 at most, and had the right sign in 15 of the 15 of 0.2 eV or more. It missed 34 binding energies by 0.20 eV on average, or 0.05% (RPBE by 0.26 eV and PBEsol by 0.27 eV), and by 0.7 at most. In a change of those from one species or surface to another it missed by 0.29 eV, or 23% of the changes' mean size. That met our own marks. It had no case like this one, with such a species on this sort of substrate, so these values' errors may be larger. The scale of Al is set in a metallic crystal, and carries over to other materials less well. On such scales r²SCAN's binding energies of gases were off from measurements by -0.1 to +0.1 eV for Sn, -1.2 to -0.3 eV for Ti, -1.1 to -0.3 eV for Cr, +0.3 to +0.4 eV for Fe and +0.2 to +0.9 eV for Co (at most 0.3%), and no other element was tested. A distance between such a line and another element's has that error too, and shifts between like compounds should be surer. On the molecules by which we chose the PAW files, r²SCAN's shifts differed on average from those of all-electron PySCF, whose whole core relaxes, by 0.04 eV for N (1%; 8 molecules; 0.02 eV in the final-state part alone), 0.15 eV for Al (6%; 6 molecules; 0.09 eV in the final-state part alone) and 0.08 eV for Ni (8%; 3 molecules; 0.23 eV in the final-state part alone). In tests on Al, Cu or Ru, a line moved by 0.02 eV on average and 0.07 at most with the holes twice as far apart, at the same coverage (6 holes, in PBEsol); by 0.01 eV on average and 0.02 at most with a finer k-mesh (6 holes, in PBEsol); by 0.04 eV on average and 0.14 at most with a cutoff of 600 eV and exact projectors (6 holes, in r²SCAN). At the top of a tall species the holes' distance moved one by 0.11 eV. No thicker slab of a metal was tested. No shift of a surface species from a free molecule was checked against measurements, and such a one also has the error of the face's vacuum level. The lines are for this coverage, and include the field of the species in the other cells. In three PBEsol tests outside metals, a quarter of the coverage moved a line by 0.14 to 0.37 eV, or 14 to 27% of the species' change to the vacuum level. A line also depends on its structure: bonds 0.02 Å shorter moved one molecule's Hf 4f by 0.22 eV.", "substrate": {"about": "Its own lines are of a hole in a supercell of 128 atoms of the bulk crystal, at the slab's calculated lattice. The scales' crystals have lattices of their own, so even a pure metal's line can differ a little from the one that sets its scale.", "binding_energy_eV": {"Ni 2p3/2": {"r²SCAN": 852.87, "RPBE": 852.87, "PBEsol": 852.87}, "Al 2p3/2": {"r²SCAN": 72.42, "RPBE": 72.48, "PBEsol": 72.46}}, "clean_face's_work_function_eV": {"r²SCAN": 4.83, "RPBE": 4.62, "PBEsol": 4.81}, "work_function_with_the_species_in_r²SCAN_eV": 4.71}, "lines": [{"line": "N 1s", "atom": "N1", "which_is": "N, bonded to 2 Ni and 3 Al of the surface", "atoms_like_it_with_itself": 1, "bond_lengths_ang": {"surface Ni": [1.86, 1.86], "surface Al": [1.94, 1.94, 2.29]}, "height_over_the_clean_face's_outermost_heavy_atom_ang": 0.3, "binding_energy_eV": {"r²SCAN": 396.66, "RPBE": 396.74, "PBEsol": 396.97}, "shifts": [{"from": "free NH3's N bonded to 3 H", "eV": {"r²SCAN": -4.04, "RPBE": -4.16, "PBEsol": -3.74}, "initial-state_part_in_r²SCAN_eV": 1.65, "final-state_part_in_r²SCAN_eV": -5.69}], "in_r²SCAN": {"bader_charge_without_and_with_the_hole_e": [-1.92, -1.57], "species'_gain_of_bader_electrons_with_the_hole": 0.65, "correction_for_the_hole's_images_already_included_eV": 0.0}}, {"line": "Al 2p3/2", "atom": "Al2", "which_is": "surface Al bonded to 8 Ni and 6 Al, and to N of the species", "atoms_like_it_with_itself": 1, "bond_lengths_ang": {"Ni": "2.46 to 2.63", "Al": [2.79, 2.79, 2.91, 2.91, 2.93, 2.93], "species N": [2.29]}, "height_over_the_clean_face's_outermost_heavy_atom_ang": -2.0, "binding_energy_eV": {"r²SCAN": 72.85, "RPBE": 72.87, "PBEsol": 72.85}, "shifts": [{"from": "the substrate's own line", "eV": {"r²SCAN": 0.43, "RPBE": 0.4, "PBEsol": 0.39}, "initial-state_part_in_r²SCAN_eV": 0.41, "final-state_part_in_r²SCAN_eV": 0.02}], "in_r²SCAN": {"bader_charge_without_and_with_the_hole_e": [1.9, 0.23], "correction_for_the_hole's_images_already_included_eV": 0.0}}, {"line": "Ni 2p3/2", "atom": "Ni3", "which_is": "surface Ni bonded to 6 Al and 3 Ni, and to N of the species", "atoms_like_it_with_itself": 2, "bond_lengths_ang": {"Al": [2.31, 2.38, 2.39, 2.63, 2.65, 2.65], "Ni": [2.53, 2.85, 2.86], "species N": [1.86]}, "height_over_the_clean_face's_outermost_heavy_atom_ang": -0.1, "binding_energy_eV": {"r²SCAN": 852.68, "RPBE": 852.68, "PBEsol": 852.67}, "shifts": [{"from": "the substrate's own line", "eV": {"r²SCAN": -0.19, "RPBE": -0.2, "PBEsol": -0.2}, "initial-state_part_in_r²SCAN_eV": -0.02, "final-state_part_in_r²SCAN_eV": -0.17}], "in_r²SCAN": {"bader_charge_without_and_with_the_hole_e": [-1.06, -0.5], "correction_for_the_hole's_images_already_included_eV": 0.0}}, {"line": "Al 2p3/2", "atom": "Al4", "which_is": "surface Al bonded to 6 Ni and 4 Al, and to N of the species", "atoms_like_it_with_itself": 2, "bond_lengths_ang": {"Ni": [2.47, 2.48, 2.55, 2.57, 2.65, 2.65], "Al": [2.79, 2.95, 2.98, 3.0], "species N": [1.94]}, "height_over_the_clean_face's_outermost_heavy_atom_ang": 0.0, "binding_energy_eV": {"r²SCAN": 72.91, "RPBE": 72.93, "PBEsol": 72.94}, "shifts": [{"from": "the substrate's own line", "eV": {"r²SCAN": 0.49, "RPBE": 0.46, "PBEsol": 0.48}, "initial-state_part_in_r²SCAN_eV": 0.6, "final-state_part_in_r²SCAN_eV": -0.11}], "in_r²SCAN": {"bader_charge_without_and_with_the_hole_e": [1.72, 0.57], "correction_for_the_hole's_images_already_included_eV": 0.0}}], "agreement_of_the_functionals": {"shifts_whose_sign_they_agree_on": 4, "shifts_whose_sign_they_disagree_on": 0, "their_mean_span": "0.12 eV, or 10% of the shifts' mean size"}, "clean_face's_top_atoms'_binding_energies_in_r²SCAN_eV": ["Al bonded to 6 Ni and 4 Al, 0.0 Å deep: 72.25", "Ni bonded to 6 Al and 4 Ni, 0.2 Å deep: 852.50", "Al bonded to 8 Ni and 6 Al, 2.1 Å deep: 72.27", "Ni bonded to 8 Al and 6 Ni, 2.1 Å deep: 852.83"], "structure": {"about": "In Å, with z along the outward normal. The atoms with lines are numbered, and the rest of the species and the slab's nearest atoms follow.", "cell_ang": [[11.43, 0.0, 0.0], [-5.715, 8.082, 0.0], [0.0, 0.0, 17.0]], "atoms": ["N1 0.00 0.00 0.00", "Al2 0.00 0.00 -2.29", "Ni3 1.82 0.01 -0.40", "Al4 0.01 -1.92 -0.27", "Ni -1.82 -0.01 -0.40", "Al -0.01 1.92 -0.27", "Al 2.90 0.00 -2.44", "Al 2.97 2.10 -0.29", "Al 2.96 -2.09 -0.28", "Ni -1.42 -2.01 -2.40", "Ni 1.43 2.01 -2.40", "Ni -1.43 2.01 -2.39", "Ni 1.43 -2.01 -2.39", "Ni 1.38 -3.97 -0.48", "Ni -1.37 -3.96 -0.49", "Ni 4.34 0.01 -0.50", "Ni -1.43 0.00 -4.42", "Ni 1.43 0.00 -4.42", "Al -2.90 0.00 -2.44", "Al 0.00 -2.02 -4.42", "Al 0.00 2.02 -4.42", "Al -2.96 -2.10 -0.29", "Al 0.01 -4.01 -2.42"]}, "run_times": ["the ground state of a slab in VASP, in PBEsol and then RPBE and then r²SCAN (65 atoms): 906 s on 16 vCPUs (Intel Xeon).", "a core hole of a slab in VASP, in PBEsol and then RPBE and then r²SCAN, 4 runs (65 atoms): 683 to 982 s each on 16 vCPUs (AMD EPYC)."]}